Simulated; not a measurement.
{"formula": "KPuGeO5", "space_group": "C2/c", "property": "magnetic ground state among collinear orders", "method": {"name": "r²SCAN", "program": "dft", "known_error": "On compounds of Ce, Yb and the actinides in our tests, it told rightly whether a magnet has a net moment or is an antiferromagnet in 29 of 41, and gave moments to 30 of 43 that have no magnetic order."}, "notes": ["The moments are spins alone, and a site's is that within a sphere whose radius is about 0.4 of its atom's shortest bond.", "A label such as O1 counts that element's sites, in the structure's order.", "The values with spin–orbit coupling rest on a further run, with no atom moved and the spins started along c. All the others leave it out. A small change in an actinide's spin doesn't show that the coupling matters little.", "A partly filled 5f shell has several states in r²SCAN, and a calculation can end in one that is up to 0.1 eV per atom above the lowest, with another gap and another ranking of the magnetic orders.", "The moments on plutonium are the spins alone, without the orbital moment, which opposes the spin and is usually as large or larger. The real moments on plutonium, and their order, may be quite different, or they may vanish.", "r²SCAN puts the filled 5f levels of plutonium too high and the empty ones too low, so the real gap may be much wider than r²SCAN's, as it was by 1.5 to 2 eV in our tests of three dioxides."], "caution": "Some of these results are doubtful; see the notes after them.", "values": {"magnetic_order": "ferromagnetic", "kind_of_order_is_decided_in_this_method": true, "net_moment_μB_per_formula_unit": 3.0, "magnetisation_T": 0.28, "site_moments_μB": {"Pu": 2.71, "O1": -0.08}, "with_spin_orbit": {"sizes_of_spin_moments_μB": {"Pu": 2.52}, "net_spin_moment_μB_per_formula_unit": 2.85}, "without_it_on_the_same_k_points": {"sizes_of_spin_moments_μB": {"Pu": 2.71}, "net_spin_moment_μB_per_formula_unit": 3.0}, "list_of_orders": [{"order": "parallel spins", "energy_meV_per_magnetic_atom": 0}, {"order": "spins opposed in none of the Pu–Pu pairs at 3.92 Å and half at 6.03 Å", "energy_meV_per_magnetic_atom": 2.4}, {"order": "spins opposed in none of the Pu–Pu pairs at 3.92 Å and 3/4 at 6.03 Å", "energy_meV_per_magnetic_atom": 2.9}, {"order": "spins opposed in none of the Pu–Pu pairs at 3.92 Å and all at 6.03 Å", "energy_meV_per_magnetic_atom": 3.4}, {"order": "spins opposed in all of the Pu–Pu pairs at 3.92 Å and half at 6.03 Å", "energy_meV_per_magnetic_atom": 6.1}]}, "structure": {"cell": {"a": 7.277, "b": 9.611, "c": 7.84, "beta": 115.11}, "sites": [["K", "4e", 0, 0.3355, 0.25], ["Pu", "4a", 0, 0, 0], ["Ge", "4e", 0, 0.6879, 0.25], ["O", "4e", 0, 0.0669, 0.25], ["O", "8f", 0.093, 0.2067, 0.6195], ["O", "8f", 0.1913, 0.4238, 0.903]], "relaxed_in": "r²SCAN", "starting_structure": "a calculated one from the Alexandria database"}, "ground_state": {"method": "r²SCAN", "program": "dft", "energy_above_hull_meV_per_atom": 65}, "notes_on_the_results": {"notes": ["By their coarse meshes of k-points, the list's energies can be several meV off.", "The pairs that O bridges at over 140° are Pu–O–Pu at 3.92 Å (144°).", "This is the lowest state found from 11 collinear starts. The list's distances and energies, per Pu, are from rougher runs with fewer k-points, on the structure relaxed from parallel spins. With the full k-points, and relaxed only where that promised a gain, the best other state lies 2.6 meV per Pu higher. The list leaves out further states, from +6.2 up."]}}